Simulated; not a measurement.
{"formula": "Ca2Ag3GaAl4", "space_group": "P-4m2", "property": "plasma frequency and Fermi velocity", "method": {"name": "r²SCAN", "program": "The DFT code and BoltzTraP2 26.3.1", "known_error": "In our tests on 28 metals, its plasma frequencies missed the measured ones by 13% in the median and were mostly too high, most of all in the magnets Fe and FeSn, at 1.7 and 2.6 times the measured."}, "notes": ["BoltzTraP2 interpolated the bands from 654 irreducible k-points. The sums over the Fermi surface are at 300 K, without spin–orbit coupling. The plasma frequency is Drude's, unscreened. All electrons are taken to have one mean free path λ, which isn't calculated. Correlations that make electrons heavier are left out."], "structure": {"cell": {"a": 4.285, "c": 11.142}, "sites": [["Ca", "2g", 0, 0.5, 0.249], ["Ag", "1a", 0, 0, 0], ["Ag", "2g", 0, 0.5, 0.6369], ["Ga", "1b", 0.5, 0.5, 0], ["Al", "1c", 0.5, 0.5, 0.5], ["Al", "1d", 0, 0, 0.5], ["Al", "2g", 0, 0.5, 0.865]], "relaxed_in": "r²SCAN", "starting_structure": "a calculated one from the Alexandria database"}, "values": {"plasma_frequency_eV": 5.66, "rms_fermi_velocity_1e5_m_per_s": 7.97, "resistivity_times_mean_free_path_1e-16_ohm_m2": 12.5, "lowest_plasma_frequency_eV": 4.81, "highest_plasma_frequency_eV": 6.04, "resistivity_times_mean_free_path_along_best_axis_1e-16_ohm_m2": 10.8, "resistivity_times_mean_free_path_along_worst_axis_1e-16_ohm_m2": 18.3}, "ground_state": {"method": "r²SCAN", "program": "dft", "energy_above_hull_meV_per_atom": 63, "magnetic_order": "none"}, "notes_on_the_results": {"notes": ["The plasma frequency is 6.04 eV in the ab plane and 4.81 along c, with a root mean square of 5.66. On their own k-mesh, these sums have 0.39 states per eV and atom at the Fermi level.", "The resistivity times λ is 10.8 × 10⁻¹⁶ Ω m² in the ab plane and 18.3 along c, with a harmonic mean of 12.5."]}, "run_times": {"this_property": ["r²SCAN single point with band energies (10 atoms, 256 k-points, bands at 50 k-points): 23 s on 4 vCPUs (AMD EPYC).", "r²SCAN single point with band energies, 6 runs (10 atoms, 256 k-points): from 14 s (bands at 105 k-points) to 25 s (bands at 654 k-points) on 16 vCPUs (AMD EPYC), summing to 1.9 min.", "BoltzTraP2, band interpolation and Boltzmann transport, 4 runs (10 atoms, 7 bands): from 7 s (252 irreducible k-points) to 13 s (654 irreducible k-points) on 4 vCPUs (AMD EPYC), summing to 36 s.", "Together these used 35 vCPU-minutes."]}}